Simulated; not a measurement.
{"formula": "EuMoO4F", "space_group": "P2_1/c", "property": "band gap", "method": {"name": "HSE06, without phonons or spin–orbit coupling", "program": "dft", "known_error": "We have no test on trivalent europium, whose empty 4f level may set the gap, and in our tests on three chalcogenides of divalent europium, whose gaps start from 4f levels, HSE06 was 1 to 1.5 eV narrower than the measured gap."}, "notes": ["The least direct gap is taken within one spin.", "HSE06 with spin–orbit coupling isn't set up here for magnets.", "Spin–orbit coupling, which is left out, splits a partly filled f shell, and may change this gap markedly.", "Coordinates of k are in the reciprocal axes of the conventional cell.", "The remaining notes are on the crystal's structure and ground state.", "r²SCAN puts Eu's filled 4f levels too high, which narrows the gap of a compound of divalent Eu or closes it, and its volume can be 5% too small. It also binds trivalent Eu too weakly, by about 0.6 eV for each Eu atom beyond its usual error, in our test against measurement.", "r²SCAN can choose the wrong magnetic order, or give one to a crystal that really has none."], "caution": "The crystal's structure or ground state is in some doubt; see the notes after the results.", "structure": {"cell": {"a": 5.287, "b": 12.452, "c": 6.737, "beta": 112.89}, "sites": [["Eu", "4e", 0.1373, 0.0541, 0.2982], ["Mo", "4e", 0.424, 0.1423, 0.8699], ["O", "4e", 0.2039, 0.0636, 0.9638], ["O", "4e", 0.2673, 0.6558, 0.411], ["O", "4e", 0.3047, 0.2275, 0.2896], ["O", "4e", 0.4969, 0.071, 0.6648], ["F", "4e", 0.0387, 0.5985, 0.9554]], "relaxed_in": "r²SCAN", "starting_structure": "a calculated one from the Materials Project"}, "values": {"band_gap_eV": 3.59, "gap_type": "indirect", "valence_top_at": "zone-boundary point k = (0.5, 0, 0)", "conduction_bottom_at": "Γ", "least_direct_gap_eV": 3.64, "least_direct_gap_at": "zone-boundary point k = (0.5, 0, 0)", "band_gap_with_spin_orbit_eV": null}, "ground_state": {"method": "r²SCAN", "program": "dft", "energy_above_hull_meV_per_atom": 0, "band_gap_eV": 0.78, "magnetic_order": "ferromagnetic", "kind_of_order_is_decided_in_this_method": false}, "notes_on_the_results": {"notes": ["Both edges belong to the majority spin.", "The remaining notes are on the crystal's structure and ground state.", "Its Eu has a moment of about 6 μB, which marks it as trivalent, or nearly so. The real trivalent ion has no moment in its ground state, since its orbital moment, which is left out here, cancels its spin. r²SCAN also puts its one empty majority-spin 4f level at or just above the Fermi level, which closes any real gap or makes it far too narrow.", "The magnetic order is undecided, since the lowest states are too close to rank with confidence.", "The gap depends on the order: in r²SCAN and on the same k-points, another state, with opposed spins and no net moment, has a gap that is 0.09 eV wider."]}, "run_times": {"this_property": ["HSE06 single point with band energies (28 atoms, 18 k-points, bands at 8 k-points, spin-polarised): 2.5 min on 16 vCPUs (AMD EPYC)."]}}